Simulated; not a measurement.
{"formula": "NaMnIn2Cl5", "space_group": "Cmc2_1", "property": "orbital make-up of the electronic states", "method": {"name": "r²SCAN+U+rVV10 (U = 1.7 eV on Mn), with Löwdin's projections of the states", "program": "our DFT code", "known_error": "In our tests on eleven compounds of Cr to Ni, VASP's U, which acts on other orbitals than our DFT code's, gave the d states 1 to 9 points more of the valence edge, in one made the lowest empty state another band's, and moved the d states' centre up by up to 0.4 eV and the anion's p down by up to 0.6 in the five where those were compared, while another choice of orbitals often changes a share by 10 to 60% of itself."}, "notes": ["Our DFT code projects the states on free atoms' orbitals, made orthogonal by Löwdin's method, and our own script averages over energy, so counts and shares are approximate.", "A shell's centre is the mean energy of the middle 80% of its filled states, over all its element's atoms, and its marks are the means around their 10% and 90% points. Its count includes its share of the bonds, so a formally empty shell has one too.", "Energies are from the valence-band top, and states are counted down to −12 eV, or −17 for In 5s, In 5p and Cl 3p. A shell may have gaps between its marks, so its centre is a mean and needn't be a level. Weight in a distant band can pull a mark far out, and the centre too.", "The U lowers the filled states of the shell that it acts on and raises the empty ones, so these figures depend on its size.", "The shares of the highest filled and the lowest empty state are means over any states that are degenerate with them. Those within 0.3 eV can differ, since a flatter band nearby can outweigh that state.", "The rest of the states lies in shells that aren't named, such as most elements' outer s, or in no orbital, as between the atoms. Most metals' empty p shells aren't projected on, so their neighbours' counts and shares take in part of that weight.", "These states are calculated without spin–orbit coupling, which would split In 5p.", "The remaining notes are on the crystal's structure and ground state.", "In our tests on five chlorides and bromides, the gap in r²SCAN with a U was up to 1.5 eV too narrow.", "r²SCAN+U+rVV10 can choose the wrong magnetic order, or give one to a crystal that really has none."], "caution": "The crystal's structure or ground state is in some doubt; see the notes after the results.", "values": {"filled_shells": {"Mn 3d": {"electrons_per_atom": 5.2, "centre_eV": -3.79, "lower_mark_eV": -5.0, "upper_mark_eV": -1.9}, "In 5s": {"electrons_per_atom": 1.9, "centre_eV": -2.14, "lower_mark_eV": -4.9, "upper_mark_eV": -0.2}, "In 5p": {"electrons_per_atom": 0.8, "centre_eV": null, "lower_mark_eV": null, "upper_mark_eV": -1.8}, "Cl 3p": {"electrons_per_atom": 5.6, "centre_eV": -3.1, "lower_mark_eV": -4.8, "upper_mark_eV": -1.7}}, "shares_within_0.3_eV_of_the_valence_band_top_percent": {"In 5s": 53, "Cl 3p": 41, "In 5p": 2, "Mn 3d": 2, "the rest": 2}, "shares_within_0.3_eV_of_the_conduction_band_bottom_percent": {"In 5p": 78, "Cl 3p": 7, "Mn 3d": 2, "In 5s": 1, "the rest": 11}, "shares_of_the_highest_filled_state_percent": {"In 5s": 52, "Cl 3p": 43, "Mn 3d": 2, "In 5p": 2, "the rest": 1}, "shares_of_the_lowest_empty_state_percent": {"In 5p": 80, "Cl 3p": 7, "Mn 3d": 1, "the rest": 11}}, "structure": {"cell": {"a": 4.047, "b": 17.22, "c": 13.424}, "sites": [["Na", "4a", 0, 0.2128, 0], ["Mn", "4a", 0, 0.4787, 0.4373], ["In", "4a", 0, 0.1106, 0.6754], ["In", "4a", 0, 0.1583, 0.2909], ["Cl", "4a", 0, 0.0477, 1.0345], ["Cl", "4a", 0, 0.2813, 0.6397], ["Cl", "4a", 0, 0.3391, 0.3738], ["Cl", "4a", 0, 0.3795, 0.9977], ["Cl", "4a", 0, 0.4765, 0.7679]], "relaxed_in": "r²SCAN+U+rVV10 (U = 1.7 eV on Mn)", "starting_structure": "a calculated one from the Alexandria database"}, "ground_state": {"method": "r²SCAN+U+rVV10", "program": "our DFT code", "energy_above_hull_meV_per_atom": 48, "magnetic_order": "antiferromagnetic"}, "notes_on_the_results": {"notes": ["Part of In 5p lies far down, among the s bands, which pull its lower mark down to −15.2 eV, and can pull its centre too, which comes out at −5.34 eV, so neither is given as a value.", "The remaining notes are on the crystal's structure and ground state.", "The crystal's relaxation moved far from the starting structure."]}, "run_times": {"this_property": ["Our DFT code, r²SCAN+U+rVV10 single point with density of states (36 atoms, 36 k-points, 245-point k-mesh for the density of states, spin-polarised): 8.6 min on 16 vCPUs (Intel Xeon)."]}}